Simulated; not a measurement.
{"formula": "Ni2Ga", "space_group": "P6_3/mmc", "property": "optical response and colour of a metal", "method": {"name": "r²SCAN", "program": "dft", "known_error": "In our tests on 21 metals, its reflectance near 633 nm missed the measured one by 4 percentage points in the median, but by 19 to 28 in copper, TiN and AuAl₂, and in an earlier test by 38 in VN."}, "notes": ["The spectrum is that of independent particles, without local fields or spin–orbit coupling. The free electrons' damping isn't calculated, but taken as 0.1 eV. The transitions between bands are smeared by 0.1 eV, and their lifetimes, which would smooth peaks and dips, are left out.", "A reflectance is a flat surface's at normal incidence, and the colour is that of its mirror reflection in daylight. They and ε are means over polarisations. The film is free-standing and has that mean ε, and the sunlight is AM1.5G. The sphere is far smaller than the wavelength, and a value for a range is a mean over photon energy.", "The lowest plasmon is taken as the first energy at which ε₁ rises through zero with an ε₂ under 2, or under 5 if that zero is sharp. The strongest peak of energy loss can lie far higher. Over 8 eV ε₁ often grazes zero, so the plasmon can be many eV wide, and another zero could have counted. Its energy hasn't been tested against measurement.", "The remaining notes are on the crystal's structure and ground state.", "A real form can lie above another if it is made at high pressure or temperature. DFT can also misrank two forms, as r²SCAN puts rutile above anatase, and hcp Co above bcc."], "structure": {"cell": {"a": 3.998, "c": 4.962}, "sites": [["Ni", "2a", 0, 0, 0], ["Ni", "2c", "1/3", "2/3", 0.25], ["Ga", "2d", "1/3", "2/3", 0.75]], "relaxed_in": "r²SCAN", "starting_structure": "a calculated one from the Materials Project"}, "values": {"unscreened_plasma_energy_of_free_electrons_eV": 4.57, "least_unscreened_plasma_energy_over_polarisations_eV": 3.14, "polarisation_of_plasmon_and_onset": "across c", "lowest_plasmon_eV": 14.89, "interband_onset_eV": null, "reflectance_percent": {"450 nm": 38, "550 nm": 51, "633 nm": 60, "650 nm": 62}, "permittivity_at_633_nm": {"ε1": -7.0, "ε2": 12}, "interband_ε2": {"0.5 eV": 61, "0.75 eV": 77, "1 eV": 45, "1.25 eV": 28, "1.5 eV": 20, "2 eV": 11, "3 eV": 8.4, "5 eV": 8.7}, "plasmonic_quality_−ε1/ε2_at_633_nm": 0.58, "colour_CIELAB": {"L*": 77, "a*": 3, "b*": 14, "C*": 15}, "sunlight_absorbed_by_an_opaque_piece_percent": 38, "daylight_through_a_10_nm_film_percent": 39, "width_of_hyperbolic_range_eV": 0.0, "absorption_of_a_small_sphere_in_water_um2_per_um3": {"400 to 700 nm": 25, "700 to 1350 nm": 4.9}, "mean_interband_ε2_from_800_to_2500_nm": 46}, "ground_state": {"method": "r²SCAN", "program": "dft", "energy_above_hull_meV_per_atom": 32, "magnetic_order": "none"}, "notes_on_the_results": {"notes": ["The free electrons' plasma energy is 4.57 eV (5.1 across c and 3.1 along c). The plasmon is given for light polarised across c, where the crystal conducts best. That polarisation's ε₁ first rises through zero at 2.79 eV, but with an ε₂ of 7.2 that is too damped to count as a plasmon. The lowest zero that is sharp, or has little loss, is the plasmon at 14.89 eV.", "Up to 8 eV, the mean ε₂ of the transitions between bands has local peaks of 77 at 0.7 eV and 11 at 4.7 eV. For light polarised across c, the ε₂ of the transitions between bands is already over 1 at 0.3 eV, the lowest energy that is looked at, so no onset is given. A clear window, in which it stays under 1 just above the plasmon, is looked for only where the plasmon lies under 5 eV.", "At 633 nm, depending on the polarisation, it reflects 59% across c and 63% along c, a contrast of 3 points by the unrounded values.", "Between 0.5 and 5 eV, a small sphere of it in water absorbs with its most prominent peak at 2.76 eV, where its cross-section for each volume is 31 μm² per μm³ and ε is −0.33 + 7.4i for the polarisation that absorbs most. By 5 eV that cross-section has risen further, to 46. The sphere's plasmon needs ε₁ near −3.5 and a small ε₂.", "From 0.31 eV to 0.80 eV, ε₁ is negative for one polarisation and positive for another, and that is the widest of several such stretches. But to count as hyperbolic it has to be larger in size than ε₂ in both, and no such range is 0.05 eV wide. Within that stretch it comes nearest at 0.48 eV, where ε is −75 + 83i across c and 48 + 72i along c.", "The remaining notes are on the crystal's structure and ground state.", "The crystal lies 32 meV per atom above another structure of this formula, one built by analogy with a form of Pt₂Ga, in space group Pmma."]}, "run_times": {"this_property": ["r²SCAN single point with independent-particle optics (6 atoms, 1,089 k-points, 44 empty bands): 4.0 min on 4 vCPUs (AMD EPYC)."]}}